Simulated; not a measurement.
{"formula": "BaCaAu2Sb2", "space_group": "P-3m1", "property": "band gap", "method": {"name": "HSE06, without phonons or spin–orbit coupling, but for the values that name the coupling", "program": "dft", "known_error": "In our tests HSE06 closed several narrow gaps, of up to 0.3 eV, and an optical one of 0.75 eV. A zero can also be false where the real crystal has a lower symmetry."}, "values": {"band_gap_eV": 0.0, "band_gap_with_spin_orbit_eV": 0.0}, "structure": {"cell": {"a": 4.704, "c": 8.635}, "sites": [["Ba", "1a", 0, 0, 0], ["Ca", "1b", 0, 0, 0.5], ["Au", "2d", "1/3", "2/3", 0.2918], ["Sb", "2d", "1/3", "2/3", 0.7353]], "relaxed_in": "r²SCAN+rVV10", "starting_structure": "a calculated one from the Open Quantum Materials Database"}, "ground_state": {"method": "r²SCAN+rVV10", "program": "dft", "energy_above_hull_meV_per_atom": 0, "band_gap_eV": 0.0, "band_gap_with_spin_orbit_eV": 0.0, "magnetic_order": "none"}, "notes_on_the_results": {"notes": ["The valence and conduction bands overlap, by at least 0.42 eV.", "When HSE06 is made self-consistent with spin–orbit coupling, any gap is still under 0.05 eV."]}, "run_times": {"this_property": ["HSE06 single point with band energies (6 atoms, 144 k-points, bands at 3 k-points): 25 s on 16 vCPUs (AMD EPYC).", "HSE06+SOC single point with band energies (6 atoms, 144 k-points, bands at 1 k-point): 3.0 min on 16 vCPUs (AMD EPYC).", "Together these used 54 vCPU-minutes."]}}